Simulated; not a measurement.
{"formula": "Fe2TiSi", "space_group": "Fm-3m", "property": "point defect", "of": {"defect": "P on Si's site"}, "method": {"name": "r²SCAN supercell at one k-point, searched from several starting structures in PBEsol, corrected for its size, and set against HSE06's band edges", "program": "VASP 6.6.1, with our DFT code for the band edges and the permittivity, and pydefect 0.10.1 for the correction", "known_error": "Twenty donors' levels were 0.15 eV from measured ones on average, but the seven deeper than 0.1 eV were 0.4 off and the worst 1.4; formation energies were 0.5 eV off for Schottky and Frenkel pairs, nearly all in halides, and a like calculation of neutral oxygen vacancies was 0.8 eV off."}, "notes": ["Charges from +1 to −1 were calculated, in a supercell of 64 atoms whose images lie 9.8 Å apart. There, at one mean-value k-point, away from Γ, VASP relaxed eight defect structures with PBEsol, and then, with r²SCAN, the best at each charge that the defect held. A relaxation stops, often at its first step in the second functional, once it is predicted to gain under 4 meV more in the first or 8 meV in the second, and that gain is counted. One that runs out of steps may have up to 50 meV left. The size correction (after Kumagai and Oba) uses a static permittivity of 49.", "Only the nearest neighbours are listed, so longer bonds may be left out. HSE06 may make the gap of a non-magnetic compound of Fe far too wide, as it does pyrite's by over 1 eV, so levels may lie nearer one edge or both than is given. The edges' error also passes into the formation energies of charged states, and of those with a shallow or localised carrier.", "The remaining notes are on the crystal's structure and ground state.", "In an intermetallic compound, boride, carbide or silicide of a transition metal, the gap in r²SCAN can be too wide as well as too narrow."], "values": {"host_band_gap_eV": 1.93, "stable_charges": [1, 0], "transition_levels": [{"charges": "+1/0", "above_valence_band_eV": 1.92, "below_conduction_band_eV": 0.01, "kind": "shallow donor"}], "formation_energy_with_fermi_level_at_valence_band_top_eV": {"+1": 0.54, "0": 2.46}, "formation_energy_with_fermi_level_in_mid_gap_eV": 1.5, "growth_for_these_energies": {"favours_the_defect": "most", "chemical_potentials_from_elements_at_0_K_eV": {"P": -1.99, "Si": -1.09}, "in_equilibrium_with": ["elemental Fe", "solid TiFeP from the Materials Project"]}}, "structure": {"cell": {"a": 5.644}, "sites": [["Fe", "8c", 0.25, 0.25, 0.25], ["Ti", "4a", 0, 0, 0], ["Si", "4b", 0.5, 0.5, 0.5]], "relaxed_in": "r²SCAN", "starting_structure": "a calculated one from the Materials Cloud three-dimensional crystals database, as copied in the data set Massive Atomic Diversity"}, "ground_state": {"method": "r²SCAN", "program": "our DFT code", "energy_above_hull_meV_per_atom": 0, "magnetic_order": "none"}, "notes_on_the_results": {"notes": ["Aligned by the mean electrostatic potential, HSE06's valence-band top lies 0.52 eV below r²SCAN's, and its conduction-band bottom 0.64 eV above r²SCAN's, whose gap is 0.77 eV with the supercell's settings. Unless it is said below, a deep level stays put while those edges move, so its depth changes by that edge's shift.", "The level (+1/0) is shallow: no deeper state of its electron was found by a search that began in PBEsol, and a hydrogen-like model with a calculated band mass of 1.3 free-electron masses binds it by under 0.01 eV.", "At a charge of +1, it has 8 Fe at 2.42 Å and 6 Ti at 2.83 Å, where Si had 8 Fe at 2.44 Å and 6 Ti at 2.82 Å.", "This method can miss carriers that trap themselves on low-spin Co in its oxides, so it may miss one on Fe here, and a shallow level may in truth be deep. At a charge of −1 the extra electrons spread widely from each of the search's usual starting structures that settled in PBEsol, whose conduction band lies too low. So three distorted starting structures were relaxed again at a k-point where that band lies 0.17 eV higher. None gave a settled structure with those electrons localised in the gap. A DX centre isn't ruled out."]}, "run_times": {"this_property": ["Our DFT code, r²SCAN single point (4 atoms, 6×6×6 k-mesh): 4 s on 4 vCPUs (AMD EPYC).", "Our DFT code, HSE06 single point with band energies (4 atoms, 7×7×7 k-mesh, bands at 1 k-point): 14 s on 16 vCPUs (AMD EPYC).", "Our DFT code, r²SCAN single point with band energies (4 atoms, 432 k-points, bands at 4 k-points): 4 s on 4 vCPUs (AMD EPYC).", "Our DFT code, r²SCAN DFPT Γ-point phonons, permittivity and Born charges with their ground state (4 atoms, 8×8×8 k-mesh, further k-points of its own for the field's response): 17 s on 4 vCPUs (AMD EPYC).", "pydefect, finite-size charge corrections, 7 runs: 2 to 3 s each on 4 vCPUs (AMD EPYC), summing to 15 s.", "Its runs, timed or not, include those on the perfect crystal, and any on an element, but not those behind its hull of competing phases."]}}